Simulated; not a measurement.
{"film": "amorphous In–Ga–Zn oxide (In:Ga:Zn = 1:4:1)", "defect": "one H in an oxygen vacancy", "method": "Plane-wave PAW DFT in VASP 6.6.1, with the potentials In_d, Ga_d_GW, Zn, O and H, at 450 eV, in a periodic amorphous cell of about 72 metal atoms, made self-consistent at the one k-point (¼, ¼, ¼). Each run begins with a rough one in PBEsol, which in a charged cell gives a BRMIX warning, as it starts from neutral atoms. Every run is a single point at a structure that r²SCAN relaxed in our DFT code, in a cell that a learned potential had quenched. A defect's structure is a minimum from a search about one site. It needn't be the lowest there, nor its charge the stable one. The cell has one defect for about 100 O, and a uniform background cancels any charge. Its O are matched to the perfect film's by the least movement, which also names any vacant site, and a distance from the defect is from the nearest of that site and its H. r²SCAN and LAK are meta-GGAs, and HSE06 is a screened hybrid. A hyperfine coupling, as ESR or ENDOR sees it, is between the cell's one unpaired electron and a nucleus, with the atoms at rest, scalar relativity and no spin–orbit coupling. It has an isotropic (Fermi contact) part and a dipolar one, and its principal values include both. The core's polarisation is included for O, and left out for the metals. The nuclear g-factors are 5.586 for ¹H, −0.758 for ¹⁷O, 1.231 for ¹¹⁵In, 1.344 for ⁶⁹Ga and 0.350 for ⁶⁷Zn, from PySCF's table. An atom's spin is that within its own sphere, so the atoms' spins add up to less than one, and H's small sphere holds only about 37% of a neutral H atom's. The spread is the share of the atoms over which the spin lies, by the participation ratio of their spins' sizes. The pattern's standard deviation is that in field of all the ESR lines together, resolved splittings included, from the couplings of all the cell's In, Ga and H, taken as those isotopes, over all directions, at a g of 2 and in a much greater field. It isn't one line's width, and where one nucleus gives most of it, ESR may see separate lines. In, Ga and Zn count as bonded to O within 2.65, 2.35 and 2.5 Å, and to H within 2.45, 2.2 and 2.25, and H to O within 1.3.", "film's_making": "The film is modelled by 8 cubic, periodic and stoichiometric cells of 174 atoms, with no surface and no hydrogen of their own. A learned potential cooled each from a melt, at 10 K/ps from 1,900 to 700 K, at no pressure. r²SCAN relaxed the cells to zero pressure, though a cube keeps a shear stress of about 1 GPa, and aged them: it put a vacancy (neutral, and +2) or a proton at each O, or a hydride beside each metal atom, relaxed, undid that and relaxed again, and kept any form that was over 0.04 eV lower with no O–O or metal–metal bond. A wider search can still find lower ones. A sputtered or ALD film isn't made so, and its structure may differ.", "known_errors": "Such a form is almost never the stable one, and many sites have none. Of about 2,100, 99% lay over the mean of the two neighbouring charges in HSE06, and a neutral H atom by 1.7 to 3.2 eV. In eight small radicals in r²SCAN, each element's largest principal values were on average within 3% of those of PySCF with all electrons. In another, whose spin lies in a p orbital of O, r²SCAN's isotropic part there was 50% too large, and HSE06's 4%. At a Zn with spin in its d shell, the core's term that is left out can exceed the isotropic coupling. In six defects' cells in r²SCAN, four k-points moved the largest isotropic coupling by at most 3%, though in three the gap closed, so a larger cell, which wasn't tried, might not hold the electron so. LAK's and HSE06's values are at r²SCAN's structure, and would differ at their own. No second code has repeated a film.", "lab_check": "Against the largest principal values at ten nuclei, of interstitial Zn in ZnSe, H in CaF₂, muonium in MgO and the radicals ZnH, GaO and InO, HSE06's median miss was 5%, with eight within 30%, which passes our bars of 15% and three quarters. r²SCAN's was 5%, and LAK's 6%. But the only Ga and In among them, in GaO and InO, were 46 and 68% too small in HSE06, 30 and 44% in r²SCAN, and 10 and 12% in LAK. We found no measured coupling of a vacancy, or in a film.", "series": "Hyperfine couplings: single H atoms in oxygen vacancies in amorphous In–Ga–Zn oxide (In:Ga:Zn = 1:4:1)", "cell": {"name": "cell 4, site 112", "atoms_with_no_defect": "In12 Ga48 Zn12 O102", "side_Å": 12.87, "film's_density_g/cm³": 5.53}, "charge": "0", "hydrogen_is": "H on metal", "metals_about_the_vacant_site_in_the_perfect_film": "Ga2Zn", "atoms_within_4_Å_of_the_defect_or_described_below,_by_their_numbers_in_this_cell,_xyz_in_Å": "the vacant site: -0.16 0.30 -0.06; H 173: 0.00 0.00 0.00; Ga 51: 0.17 -1.35 0.95; Ga 53: 0.35 1.79 0.48; Zn 69: -1.93 0.89 -1.24; O 144: 1.85 -1.00 1.58; O 153: 2.24 1.54 0.49; O 100: 0.01 1.68 2.34; O 91: -1.08 -1.07 2.34; O 113: -2.79 -0.62 -0.51; O 126: -0.32 -2.85 0.12; Ga 54: 3.07 -0.17 0.49; O 106: -0.98 -1.88 -2.28; O 134: -1.15 2.31 -2.28; Ga 36: -1.41 0.65 2.93; O 85: -0.10 3.63 0.33; Ga 50: 0.34 -3.11 -1.76; O 160: -3.00 0.95 2.09; O 130: 2.11 -2.77 -1.27; O 103: 3.60 -0.46 -1.19; Ga 27: -3.83 -0.32 0.97; Ga 31: -0.65 3.90 -1.43; In 2: -1.35 4.70 1.74", "about_this_form": ["In r²SCAN this form's highest filled level lies over the conduction edge or within 0.3 eV of it, so in a larger cell the band may take its electrons."], "electrons": "one more than O²⁻, OH⁻, H⁻ and H₂ need", "spin's_spread": {"r²SCAN": 0.043, "LAK": 0.042, "HSE06": 0.038}, "atom_with_the_most_spin_in_its_sphere": {"r²SCAN": "Ga 53", "LAK": "Ga 53", "HSE06": "Ga 53"}, "nuclei,_which_are_any_H_and_the_atoms_with_the_most_spin_or_contact_density": [{"nucleus": "¹H of atom 173", "neighbours_(and_how_many_O_each_metal_has)": "Ga at 1.65 Å (3 O), Ga at 1.88 Å (3 O); nearest O at 2.63 and 2.76 Å", "spin_in_s,_p_and_d": {"r²SCAN": "0.023 0.006 0.000", "LAK": "0.019 0.006 0.000", "HSE06": "0.022 0.006 0.000"}, "isotropic_coupling_MHz": {"r²SCAN": 93, "LAK": 75, "HSE06": 85}, "principal_values_MHz": {"r²SCAN": [81, 82, 117], "LAK": [62, 64, 100], "HSE06": [71, 73, 110]}}, {"nucleus": "⁶⁹Ga of atom 53", "neighbours": "O at 1.89, 1.90 and 1.90 Å; H at 1.88 Å; nearest metal Zn at 3.00 Å", "from_the_defect_Å": 1.66, "in_the_perfect_film": "O at 1.81, 1.83, 1.85 and 1.87 Å; nearest metal Ga at 3.08 Å", "moved_from_there_Å": 0.24, "spin_in_s,_p_and_d": {"r²SCAN": "0.124 0.071 0.004", "LAK": "0.129 0.073 0.003", "HSE06": "0.132 0.074 0.007"}, "isotropic_coupling_MHz": {"r²SCAN": 2498, "LAK": 2607, "HSE06": 2620}, "principal_values_MHz": {"r²SCAN": [2451, 2457, 2586], "LAK": [2553, 2561, 2706], "HSE06": [2570, 2576, 2715]}}, {"nucleus": "⁶⁹Ga of atom 51", "neighbours": "O at 1.79, 1.83 and 1.89 Å; H at 1.65 Å; nearest metal Ga at 3.17 Å", "from_the_defect_Å": 1.65, "in_the_perfect_film": "O at 1.79, 1.83, 1.87 and 1.88 Å; nearest metal Ga at 3.10 Å", "moved_from_there_Å": 0.11, "spin_in_s,_p_and_d": {"r²SCAN": "0.036 0.052 0.008", "LAK": "0.038 0.054 0.008", "HSE06": "0.038 0.054 0.009"}, "isotropic_coupling_MHz": {"r²SCAN": 693, "LAK": 705, "HSE06": 720}, "principal_values_MHz": {"r²SCAN": [656, 659, 763], "LAK": [668, 671, 777], "HSE06": [683, 685, 792]}}, {"nucleus": "¹⁷O of atom 85", "neighbours_(and_how_many_O_each_metal_has)": "Ga at 1.87 Å (4 O), Ga at 1.90 Å (3 O), In at 2.17 Å (6 O)", "from_the_defect_Å": 3.35, "in_the_perfect_film": "Ga at 1.83 Å (4 O), Ga at 1.87 Å (4 O), In at 2.21 Å (6 O)", "moved_from_there_Å": 0.15, "spin_in_s,_p_and_d": {"r²SCAN": "0.011 0.062 0.000", "LAK": "0.011 0.067 0.000", "HSE06": "0.011 0.062 0.000"}, "isotropic_coupling_MHz": {"r²SCAN": -101, "LAK": -100, "HSE06": -101}, "principal_values_MHz": {"r²SCAN": [-87, -88, -126], "LAK": [-87, -87, -125], "HSE06": [-88, -89, -128]}}, {"nucleus": "¹⁷O of atom 134", "neighbours_(and_how_many_O_each_metal_has)": "Ga at 1.87 Å (4 O), Zn at 1.92 Å (3 O), Ga at 2.08 Å (5 O), Zn at 2.36 Å (4 O)", "from_the_defect_Å": 3.15, "in_the_perfect_film": "Ga at 1.87 Å (4 O), Zn at 2.02 Å (4 O), Ga at 2.15 Å (5 O), Zn at 2.20 Å (4 O)", "moved_from_there_Å": 0.2, "spin_in_s,_p_and_d": {"r²SCAN": "0.008 0.040 0.000", "LAK": "0.008 0.046 0.000", "HSE06": "0.008 0.039 0.000"}, "isotropic_coupling_MHz": {"r²SCAN": -75.4, "LAK": -78.5, "HSE06": -76.0}, "principal_values_MHz": {"r²SCAN": [-66.7, -67.1, -92.3], "LAK": [-69.5, -70.2, -95.8], "HSE06": [-67.3, -67.7, -93.1]}}, {"nucleus": "⁶⁷Zn of atom 69", "neighbours": "O at 1.89, 1.92 and 2.11 Å; nearest metal Ga at 3.00 Å", "from_the_defect_Å": 2.21, "in_the_perfect_film": "O at 1.94, 1.98, 2.02 and 2.17 Å; nearest metal In at 3.19 Å", "moved_from_there_Å": 0.78, "spin_in_s,_p_and_d": {"r²SCAN": "0.017 0.015 0.013", "LAK": "0.015 0.016 0.014", "HSE06": "0.018 0.017 0.012"}, "isotropic_coupling_MHz": {"r²SCAN": 77.2, "LAK": 68.1, "HSE06": 77.7}, "principal_values_MHz": {"r²SCAN": [71.6, 76.3, 83.8], "LAK": [62.0, 66.9, 75.4], "HSE06": [72.0, 76.3, 84.8]}}, {"nucleus": "¹¹⁵In of atom 2", "neighbours": "O at 2.15, 2.16, 2.17, 2.23, 2.26 and 2.34 Å; nearest metal Ga at 3.10 Å", "from_the_defect_Å": 4.9, "in_the_perfect_film": "O at 2.15, 2.17, 2.21, 2.23, 2.27 and 2.28 Å; nearest metal Ga at 3.09 Å", "moved_from_there_Å": 0.03, "spin_in_s,_p_and_d": {"r²SCAN": "0.010 0.002 0.000", "LAK": "0.009 0.002 0.000", "HSE06": "0.009 0.002 0.000"}, "isotropic_coupling_MHz": {"r²SCAN": 313, "LAK": 244, "HSE06": 259}, "principal_values_MHz": {"r²SCAN": [310, 311, 319], "LAK": [241, 242, 250], "HSE06": [256, 257, 266]}}], "ESR_pattern's_standard_deviation_mT": {"whole": {"r²SCAN": 108.9, "LAK": 111.0, "HSE06": 112.0}, "without_the_nucleus_that_adds_most": {"r²SCAN": 43.6, "LAK": 38.5, "HSE06": 39.8}}, "run_times": ["r²SCAN single point with spin, and hyperfine couplings, in VASP (174 atoms): 2,320 s on 16 vCPUs (AMD EPYC).", "LAK single point with spin, and hyperfine couplings, in VASP (174 atoms): 2,340 s on 16 vCPUs (AMD EPYC).", "HSE06 single point with spin, and hyperfine couplings, in VASP (174 atoms): 3,395 s on 32 vCPUs (Intel Xeon)."]}